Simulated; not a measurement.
{"formula": "TlIn3S5", "space_group": "C2/m", "property": "Seebeck coefficient against doping and temperature", "of": {"carriers": "electrons"}, "method": {"name": "Boltzmann equation at a constant relaxation time, on HSE06's bands with spin–orbit coupling, as our own script fitted them to its levels and r²SCAN's", "program": "The DFT code and BoltzTraP2 26.3.1", "known_error": "In our only tests with gaps over 1 eV in r²SCAN, on three oxides and TiCoSb, whose gaps reach 2.2 eV, it fell short of all 14 measured coefficients, typically by a third. Our checks add no k-points between the lines that a note describes, so a value can occasionally be off by several times what they show, above all where many bands cross near an edge, as in a supercell."}, "notes": ["Each mass is that of one parabolic band with as many electrons and the same conductivity or Seebeck coefficient.", "The values without an axis are for grains of all orientations side by side. In so low a symmetry the axes are the conductivity's principal ones, which are found anew at each doping and temperature.", "While one sign of carrier conducts, the coefficient depends on how the relaxation time changes with energy, and not on its length. The second set of values has scattering in proportion to the density of states, which in doped crystals missed measurements by more, nearly always falling short, and sometimes had the wrong sign.", "Doping only moves the Fermi level in the static crystal's bands, which is crude at 10²¹ per cm³. Phonon drag and polarons are left out, and whether the crystal can be so doped or so heated isn't calculated.", "The remaining notes are on the crystal's structure and ground state.", "The gap in r²SCAN is typically 20 to 30% too narrow, by our tests."], "structure": {"cell": {"a": 20.585, "b": 3.86, "c": 12.926, "beta": 121.52}, "sites": [["Tl", "4i", 0.2372, 0, 0.2987], ["In", "2a", 0, 0, 0], ["In", "2c", 0, 0, 0.5], ["In", "4i", 0.3374, 0, 0.0986], ["In", "4i", 0.4537, 0, 0.6947], ["S", "4i", 0.0725, 0, 0.8894], ["S", "4i", 0.113, 0, 0.4498], ["S", "4i", 0.239, 0, 0.8709], ["S", "4i", 0.4128, 0, 0.8442], ["S", "4i", 0.4357, 0, 0.3435]], "relaxed_in": "r²SCAN", "starting_structure": "a measured one from the Crystallography Open Database"}, "values": {"net_doping_per_cm3": [1e+18, 1e+19, 1e+20, 1e+21], "seebeck_coefficient_microvolt_per_K": {"300 K": [-491, -298, -143, -52], "600 K": [-626, -429, -243, -94], "900 K": [-692, -494, -300, -127]}, "seebeck_coefficient_with_scattering_by_density_of_states_microvolt_per_K": {"300 K": [-410, -218, -63, -19], "600 K": [-528, -331, -147, -46], "900 K": [-603, -406, -215, -75]}, "seebeck_coefficient_by_axis_microvolt_per_K": {"best conducting": {"300 K": [-499, -306, -148, -62], "600 K": [-635, -438, -252, -104], "900 K": [-701, -503, -309, -134]}, "second": {"300 K": [-472, -278, -122, -19], "600 K": [-593, -396, -210, -56], "900 K": [-657, -459, -265, -95]}, "third": {"300 K": [-498, -309, -177, -39], "600 K": [-643, -446, -258, -83], "900 K": [-700, -502, -306, -127]}}, "conductivity_over_relaxation_time_1e18_per_ohm_m_s": {"300 K": [0.042, 0.41, 3.6, 19], "600 K": [0.028, 0.28, 2.6, 17], "900 K": [0.021, 0.21, 2.0, 15]}, "conductivity_over_relaxation_time_by_axis_1e18_per_ohm_m_s": {"best conducting": {"300 K": [0.082, 0.81, 7.4, 42], "600 K": [0.059, 0.58, 5.4, 38], "900 K": [0.045, 0.45, 4.4, 35]}, "second": {"300 K": [0.037, 0.36, 2.8, 11], "600 K": [0.02, 0.2, 1.7, 8.4], "900 K": [0.013, 0.13, 1.2, 7.1]}, "third": {"300 K": [0.0067, 0.065, 0.58, 4.5], "600 K": [0.0052, 0.052, 0.5, 3.5], "900 K": [0.0041, 0.041, 0.39, 3.1]}}, "fermi_level_above_the_conduction_band_bottom_eV": {"300 K": [-0.08, -0.02, 0.07, 0.19], "600 K": [-0.24, -0.12, 0.01, 0.18], "900 K": [-0.43, -0.25, -0.07, 0.15]}, "conductivity_mass_in_electron_masses": {"300 K": [0.67, 0.68, 0.79, 1.5], "600 K": [1.0, 1.0, 1.1, 1.7], "900 K": [1.4, 1.4, 1.4, 1.9]}, "seebeck_mass_in_electron_masses": {"300 K": [0.98, 1.0, 1.2, 1.8], "600 K": [1.4, 1.4, 1.5, 1.7], "900 K": [1.6, 1.6, 1.6, 1.6]}, "highest_power_factor_over_relaxation_time_1e10_W_per_m_K2_s": {"300 K": 8.6, "600 K": 19, "900 K": 27}, "doping_at_that_power_factor_per_cm3": {"300 K": 3e+20, "600 K": 4e+20, "900 K": 5e+20}, "seebeck_coefficient_at_that_power_factor_microvolt_per_K": {"300 K": -95, "600 K": -155, "900 K": -170}, "with_a_coefficient_of_at_least_100_microvolt_per_K": {"highest_power_factor_over_relaxation_time_1e10_W_per_m_K2_s": {"300 K": 8.6}, "doping_at_that_power_factor_per_cm3": {"300 K": 3e+20}, "seebeck_coefficient_at_that_power_factor_microvolt_per_K": {"300 K": -101}}, "gap_of_these_bands_eV": 2.52}, "ground_state": {"method": "r²SCAN", "program": "dft", "energy_above_hull_meV_per_atom": 0, "magnetic_order": "none"}, "notes_on_the_results": {"notes": ["The bands are r²SCAN's, corrected by a fit to HSE06's own levels at 36 k-points. Near the edges the fit misses a point that is left out of it by about 4 meV, on average.", "The bands have a gap of 2.52 eV, against a gap of 2.10 eV in r²SCAN with spin–orbit coupling.", "Within 0.3 eV of their bottom, the conduction bands have minima at Γ (one valley), at a point near k = (0.72, 0.43, −0.11) (4 valleys, 0.13 eV higher) and at the zone-boundary point k = (0.5, 0.5, 0) (2 valleys, 0.29 eV higher). Here k is in the reciprocal axes of the conventional cell. Valleys with a barrier of under 15 meV between them count as one. Where two bands cross, the interpolation can make the crossing look like a valley.", "The sums count the calculated bands' states within 1.2 eV of the band edges, with BoltzTraP2's limit on the Fermi function's argument (fd._FD_XMAX) set to 60. For the second set, our script finds the mean squared velocity at each energy in bins of 0.005 meV, on up to eight randomly shifted k-meshes.", "BoltzTraP2 interpolated the bands from 608 k-points that symmetry leaves distinct, and misses further points near the edges by about 2 meV. The crystal's lattice planes lie up to 11.0 Å apart, so each k-point near a band edge was put on a line of 12 across the zone, at right angles to those planes. As a check, the sums were repeated with lines of half as many, and with a Fourier series that is smoother from one line to the next, each time with other random shifts. That changes the given tables of Seebeck coefficients and conductivities by 1% or less, with a coefficient's size taken as at least 86 μV/K and at most 500.", "The highest power factor is sought among the dopings of 10¹⁷ to 10²¹ per cm³ that give the coefficient the carriers' own sign, and leave the Fermi level within 0.5 eV of the gap. At 300 K its coefficient is under 100 μV/K in size, so the carriers' own conduction of heat would leave a poor thermoelectric."]}, "run_times": {"this_property": ["r²SCAN+SOC single point with band energies, 8 runs (18 atoms, 24 k-points): from 14 s (bands at 6 k-points) to 61 s (bands at 61 k-points) on 16 vCPUs (AMD EPYC), summing to 5.0 min.", "Gaussian-process model of a hybrid's correction to the bands, 3 runs: 2 to 3 s each on 4 vCPUs (Intel Xeon), summing to 7 s.", "HSE06+SOC single point with band energies, 3 runs (18 atoms, 12 k-points, light settings): from 49 s to 79 s (both of those: bands at 9 k-points) on 32 vCPUs (AMD EPYC), summing to 3.2 min.", "r²SCAN+SOC single point with band energies, 4 runs (18 atoms, 24 k-points): from 66 s (bands at 80 k-points) to 2.1 min (bands at 79 k-points) on 16 vCPUs (Intel Xeon), summing to 6.5 min.", "BoltzTraP2, band interpolation and Boltzmann transport, 3 runs (18 atoms, 19 bands): from 24 s (608 irreducible k-points) to 26 s (404 irreducible k-points) on 4 vCPUs (AMD EPYC), summing to 76 s.", "BoltzTraP2, band interpolation and search for valleys (18 atoms, 19 bands, 297 irreducible k-points): 6 s on 4 vCPUs (AMD EPYC).", "Together these used 4.9 vCPU-hours."]}}